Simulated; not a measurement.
{"formula": "C15H12BrClN2O3", "space_group": "Cc", "property": "spin–orbit splittings at the band edges", "method": {"name": "r²SCAN with spin–orbit coupling", "program": "dft", "known_error": "In our tests on 11 semiconductors with no atom heavier than tellurium, r²SCAN's split-off energies were typically 5% under the measured ones (in Carrier and Wei, arXiv:cond-mat/0403409), while its gaps are usually too narrow, and its spin splittings have had only one test against measurement (Sakano et al., arXiv:1205.3005)."}, "notes": ["The bands, and so the gap, were made self-consistent with spin–orbit coupling, with no atom moved.", "Coordinates of k are in the reciprocal axes of the conventional cell.", "The remaining notes are on the crystal's structure and ground state.", "In a crystal of molecules, the gap in r²SCAN+rVV10 was typically 35 to 45% narrower than by G₀W₀ in our tests."], "values": {"r²SCAN_gap_without_the_coupling_eV": 2.53, "r²SCAN_gap_with_the_coupling_eV": 2.53, "valence_top_at": "near k = (0, 0.83, 0)", "conduction_bottom_at": "zone-boundary point k = (0, 1, 0)", "valence_spin_splitting_meV": 3, "conduction_spin_splitting_meV": 0, "conduction_spin_splitting_coefficient_α_eV_Å": "under 0.05"}, "structure": {"cell": {"a": 10.372, "b": 12.774, "c": 10.767, "beta": 94.54}, "sites": [["C", "4a", 0, 0.0215, 0], ["C", "4a", 0.0078, 0.1053, 0.0822], ["C", "4a", 0.0255, 0.2762, 0.2443], ["C", "4a", 0.1532, 0.358, 0.8009], ["C", "4a", 0.1624, 0.2692, 0.7284], ["C", "4a", 0.1955, 0.353, 0.9268], ["C", "4a", 0.2139, 0.1752, 0.7769], ["C", "4a", 0.2476, 0.2622, 0.9789], ["C", "4a", 0.257, 0.1725, 0.9052], ["C", "4a", 0.3059, 0.0767, 0.9627], ["C", "4a", 0.359, 0.1813, 0.3655], ["C", "4a", 0.4006, 0.3681, 0.3403], ["C", "4a", 0.4059, 0.2819, 0.4208], ["C", "4a", 0.4454, 0.4656, 0.3789], ["C", "4a", 0.4593, 0.297, 0.5444], ["H", "4a", 0.02, 0.3534, 0.2867], ["H", "4a", 0.0382, 0.0536, 0.5319], ["H", "4a", 0.0551, 0.0948, 0.1745], ["H", "4a", 0.1264, 0.2529, 0.2406], ["H", "4a", 0.1108, 0.429, 0.761], ["H", "4a", 0.2562, 0.0325, 0.7588], ["H", "4a", 0.2793, 0.2575, 0.0771], ["H", "4a", 0.3327, 0.0765, 0.0629], ["H", "4a", 0.3605, 0.3559, 0.2455], ["H", "4a", 0.3765, 0.1046, 0.5365], ["H", "4a", 0.437, 0.469, 0.8149], ["H", "4a", 0.4742, 0.2806, 0.7984], ["O", "4a", 0.2202, 0.0915, 0.7033], ["O", "4a", 0.3257, 0.1724, 0.2535], ["O", "4a", 0.4633, 0.2132, 0.6219], ["N", "4a", 0.3128, 0.0053, 0.3934], ["N", "4a", 0.3537, 0.0968, 0.4432], ["Br", "4a", 0.0955, 0.2719, 0.56], ["Cl", "4a", 0.1757, 0.4624, 0.0191]], "relaxed_in": "r²SCAN+rVV10", "starting_structure": "a measured one from the Crystallography Open Database"}, "ground_state": {"method": "r²SCAN+rVV10", "program": "dft", "energy_above_hull_meV_per_atom": 323, "magnetic_order": "none"}, "notes_on_the_results": {"notes": ["Without the coupling, neither edge is a threefold level that lies clear of the other bands, so no split-off energy is given.", "Spins at the valence edge: the band's two branches lie 2.7 meV apart. The edge lies 0.082 Å⁻¹ from the zone-boundary point k = (0, 1, 0), where time reversal makes them meet, and 7.8 meV higher than the band there. That is more than the splitting, so the edge has been moved by something else, and no linear coefficient describes it.", "Spins at the conduction edge: the band's two branches lie within 1 meV of each other. Near the zone-boundary point k = (0, 1, 0) they have no splitting that is linear in k, or one with a coefficient under 0.05 eV Å. The fit gives about 0.005, which is too small to be resolved here.", "The remaining notes are on the crystal's structure and ground state.", "Its volume ends 7% smaller than in the measured structure from which it began. The calculation leaves out thermal and zero-point expansion."]}, "run_times": {"this_property": ["r²SCAN single point, 2 runs (68 atoms): 21 s (18 k-points) and 64 s (63 k-points) on 16 vCPUs (Intel Xeon).", "r²SCAN single point with band energies, 2 runs (68 atoms, 18 k-points): 46 s (bands at 34 k-points) and 60 s (bands at 52 k-points) on 16 vCPUs (Intel Xeon).", "r²SCAN+SOC single point with band energies (68 atoms, 18 k-points, with a search for the band edges over many further k-points): 5.3 min on 16 vCPUs (Intel Xeon).", "Together these used 2.3 vCPU-hours."]}}